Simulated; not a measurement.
{"formula": "Sc8AgGa2", "space_group": "C2/m", "property": "altermagnetism and spin splitting", "method": {"name": "r²SCAN", "program": "dft", "known_error": "Its classing of a given order agreed with a second analysis for all 137 antiferromagnets in our tests, so it is as sure as the calculated order and structure."}, "caution": "The crystal's structure or ground state is in some doubt; see the notes after the results.", "values": {"is_altermagnet": false, "largest_spin_moment_within_a_sphere_μB": 0.31}, "structure": {"cell": {"a": 17.139, "b": 4.605, "c": 6.367, "beta": 104.51}, "sites": [["Sc", "4i", 0.0933, 0, 0.4708], ["Sc", "4i", 0.1618, 0, 0.971], ["Sc", "4i", 0.2938, 0, 0.688], ["Sc", "4i", 0.4746, 0, 0.2344], ["Ag", "2a", 0, 0, 0], ["Ga", "4i", 0.3141, 0, 0.2664]], "relaxed_in": "r²SCAN", "starting_structure": "a calculated one from the Alexandria database"}, "ground_state": {"method": "r²SCAN", "program": "dft", "energy_above_hull_meV_per_atom": 80, "magnetic_order": "antiferromagnetic"}, "notes_on_the_results": {"notes": ["In the calculated order, spins are parallel out to 3.23 Å, and opposed in all of the Sc1–Sc1 pairs at 3.31 Å and in none of the Sc1–Sc3 pairs at 3.32 Å. An element's sites are numbered as they come in the structure. The real crystal's pattern can be another.", "It isn't an altermagnet, since a translation takes one spin's atoms to the other's, which makes the two spins' bands the same at every k-point. None of the orders that were searched is one.", "The remaining notes are on the crystal's structure and ground state.", "DFT often gives a metal weak moments that the real one lacks, so this one's may not be real."]}}